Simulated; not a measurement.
{"material": "β-Al₀.₂₅Ga₁.₇₅O₃/β-Al₀.₂₅In₀.₂₅Ga₁.₅O₃ on β-Al₀.₂₅Ga₁.₇₅O₃(010)", "family": "junctions of β-Ga₂O₃'s alloys", "design": {"substrate": "beta-Al0.25Ga1.75O3", "face": "010", "first": "beta-Al0.25Ga1.75O3", "second": "beta-Al0.25In0.25Ga1.5O3"}, "junction": "β-Al₀.₂₅Ga₁.₇₅O₃/β-Al₀.₂₅In₀.₂₅Ga₁.₅O₃ on β-Al₀.₂₅Ga₁.₇₅O₃(010)", "structure": "β-gallia", "substrate": "β-Al₀.₂₅Ga₁.₇₅O₃", "face": "(010)", "method": {"program": "dft", "version": "0.2.0 for most permittivities and relaxations of superlattices", "settings": "PAW at 520 eV. Each layer is relaxed in r²SCAN as a strained bulk crystal. Its band edges are those of a dielectric-dependent hybrid, which is PBE0 with its share of exact exchange set once to the inverse of the layer's electronic permittivity in r²SCAN. r²SCAN adds the shifts from a finer k-mesh and from spin–orbit coupling. The potentials at the atoms of an r²SCAN superlattice line up the two layers, whose middles are held while the interfaces relax, and the barriers are the mean of its two interfaces'."}, "check_against_measurements": {"summary": "The barrier for electrons was compared with 10 measured junctions of β-(Al,Ga)₂O₃ on β-Ga₂O₃ (Bhuiyan et al., 2020, 2021 and 2023; Wakabayashi et al., 2018), each a valence offset from photoemission plus measured gaps, with up to 52% Al, which was rounded to eighths. Its mean error was 0.07 eV in a value and 0.12 eV in a change between two junctions, but nine of the ten come from one laboratory and are uncertain by 0.15 to 0.2 eV, and four are on (100), which isn't offered here since its calculated value depends by up to 0.2 eV on where the alloy's cell is cut. The barrier for holes, on which the type of alignment rests, failed its check, and the face's effect, alloys with In or more Al, other substrates and the gaps are unchecked.", "properties": {"barrier for electrons": {"bar": "met", "least_change_taken_as_resolved": "0.2 eV"}}, "failed": {"barrier for holes": "an error in a change of 0.133 eV, against a bar of 0.06 and 0.125 for predicting no change"}}, "warnings": "An alloy is one small ordered cell, the interfaces are undoped, and the atoms don't vibrate. Whether a layer could be grown, or would relax its strain, separate or take another structure, is untested.", "definitions": "The barrier for electrons is the second layer's conduction edge less the first's, and that for holes is the first's valence edge less the second's. Of the four methods, the last is the result, and the only one that the check against measurements speaks of. The substrate only sets the lattice in the plane. Strain is positive under tension, against a lattice that in an alloy is interpolated linearly between calculated ones.", "barriers_from_the_first_layer_into_the_second_eV": {"r²SCAN": {"electrons": -0.228, "holes": 0.005}, "HSE06": {"electrons": -0.243, "holes": -0.002}, "dielectric-dependent hybrid": {"electrons": -0.254, "holes": -0.017}, "that hybrid with spin–orbit coupling": {"electrons": -0.254, "holes": -0.017}}, "calculated_alignment": "between straddling and staggered, as one barrier is under 0.1 eV", "layers": [{"material": "β-Al₀.₂₅Ga₁.₇₅O₃", "is_an_ordered_model_of_an_alloy": true, "strains_along_the_cell_vectors_in_the_plane_percent": [0.0, 0.0], "principal_strains_in_the_plane_percent": [0.0, 0.0], "strain_along_the_growth_percent": -0.18, "mean_bonds_A": {"Al–O": 1.942, "Ga–O": 1.993, "Ga–O in tetrahedra": 1.843}, "electronic_permittivity_r2scan": 3.66, "share_of_exact_exchange": 0.273, "orbitals_of_the_edges_r2scan": {"valence": {"O 2p": 0.985, "Ga 4p": 0.005, "Ga 3d": 0.006}, "conduction": {"O 2s": 0.314, "O 2p": 0.026, "Al 3s": 0.039, "Ga 4s": 0.607, "Ga 4p": 0.013}}, "gap_eV": {"r²SCAN": 3.211, "HSE06": 4.351, "dielectric-dependent hybrid": 5.309, "that hybrid with spin–orbit coupling": 5.31}, "structure_before_relaxing_A": {"symbols": ["O", "O", "O", "O", "O", "O", "O", "O", "O", "O", "O", "O", "Al", "Ga", "Ga", "Ga", "Ga", "Ga", "Ga", "Ga"], "cell": [[5.785, 0.0, 0.0], [-2.9179, 11.843862, 0.0], [0.0, 0.0, 3.023]], "positions": [[0.154896, 1.954237, 0.0], [2.752158, 2.048988, 0.0], [0.039466, 5.874555, 0.0], [2.827633, 5.969306, 0.0], [0.114941, 9.794874, 0.0], [2.712203, 9.889625, 0.0], [4.286583, 0.047375, 1.5115], [1.573892, 3.872943, 1.5115], [4.171153, 3.967694, 1.5115], [-1.304054, 7.876168, 1.5115], [1.293208, 7.970919, 1.5115], [-1.419484, 11.796486, 1.5115], [2.976424, 4.026913, 0.0], [-0.109324, 7.816949, 0.0], [1.349626, 1.895018, 1.5115], [1.517474, 9.948844, 1.5115], [4.336464, 1.065948, 0.0], [-1.469364, 10.777914, 0.0], [-0.010414, 4.855983, 1.5115], [2.877514, 6.987878, 1.5115]]}, "structure_after_relaxing_A": {"symbols": ["O", "O", "O", "O", "O", "O", "O", "O", "O", "O", "O", "O", "Al", "Ga", "Ga", "Ga", "Ga", "Ga", "Ga", "Ga"], "cell": [[5.785, 0.0, 0.0], [-2.9179, 11.843862, 0.0], [0.0, 0.0, 3.017484]], "positions": [[0.157082, 1.990999, 0.0], [2.77587, 2.116999, 0.0], [0.026928, 5.853687, 0.0], [2.831387, 5.894978, 0.0], [0.114387, 9.785463, 0.0], [2.722528, 9.902598, 0.0], [4.29579, 0.057468, 1.508742], [1.608932, 3.893944, 1.508742], [4.114843, 3.992403, 1.508742], [-1.323788, 7.848258, 1.508742], [1.297678, 7.954128, 1.508742], [-1.413045, 11.827394, 1.508742], [2.962351, 4.040322, 0.0], [-0.109235, 7.778723, 0.0], [1.374997, 1.91109, 1.508742], [1.513877, 9.958215, 1.508742], [4.33982, 1.100389, 0.0], [-1.459147, 10.781283, 0.0], [-0.02691, 4.808947, 1.508742], [2.86665, 6.941329, 1.508742]]}}, {"material": "β-Al₀.₂₅In₀.₂₅Ga₁.₅O₃", "is_an_ordered_model_of_an_alloy": true, "strains_along_the_cell_vectors_in_the_plane_percent": [-0.91, -1.47], "principal_strains_in_the_plane_percent": [-1.81, -0.77], "strain_along_the_growth_percent": 0.75, "mean_bonds_A": {"In–O": 2.127, "Ga–O": 2.0, "Al–O": 1.946, "Ga–O in tetrahedra": 1.839}, "electronic_permittivity_r2scan": 3.69, "share_of_exact_exchange": 0.271, "orbitals_of_the_edges_r2scan": {"valence": {"O 2p": 0.985, "Ga 3d": 0.011}, "conduction": {"O 2s": 0.307, "O 2p": 0.038, "In 5s": 0.118, "Ga 4s": 0.487, "Ga 4p": 0.01, "Al 3s": 0.038}}, "gap_eV": {"r²SCAN": 2.987, "HSE06": 4.106, "dielectric-dependent hybrid": 5.038, "that hybrid with spin–orbit coupling": 5.039}, "structure_before_relaxing_A": {"symbols": ["O", "O", "O", "O", "O", "O", "O", "O", "O", "O", "O", "O", "In", "Ga", "Ga", "Al", "Ga", "Ga", "Ga", "Ga"], "cell": [[5.785, 0.0, 0.0], [-2.9179, 11.843862, 0.0], [0.0, 0.0, 3.094023]], "positions": [[0.154896, 1.954237, 0.0], [2.752158, 2.048988, 0.0], [0.039466, 5.874555, 0.0], [2.827633, 5.969306, 0.0], [0.114941, 9.794874, 0.0], [2.712203, 9.889625, 0.0], [4.286583, 0.047375, 1.547011], [1.573892, 3.872943, 1.547011], [4.171153, 3.967694, 1.547011], [-1.304054, 7.876168, 1.547011], [1.293208, 7.970919, 1.547011], [-1.419484, 11.796486, 1.547011], [2.976424, 4.026913, 0.0], [-0.109324, 7.816949, 0.0], [1.349626, 1.895018, 1.547011], [1.517474, 9.948844, 1.547011], [4.336464, 1.065948, 0.0], [-1.469364, 10.777914, 0.0], [-0.010414, 4.855983, 1.547011], [2.877514, 6.987878, 1.547011]]}, "structure_after_relaxing_A": {"symbols": ["O", "O", "O", "O", "O", "O", "O", "O", "O", "O", "O", "O", "In", "Ga", "Ga", "Al", "Ga", "Ga", "Ga", "Ga"], "cell": [[5.785, 0.0, 0.0], [-2.9179, 11.843862, 0.0], [0.0, 0.0, 3.093067]], "positions": [[0.105849, 1.81998, 0.0], [2.689978, 1.885743, 0.0], [0.091205, 5.96094, 0.0], [2.87409, 6.164161, 0.0], [0.152513, 9.838419, 0.0], [2.642311, 9.889131, 0.0], [4.281911, -0.0576, 1.546534], [1.48572, 3.80589, 1.546534], [4.348809, 3.938535, 1.546534], [-1.252983, 7.975357, 1.546534], [1.304293, 8.083851, 1.546534], [-1.468505, 11.703979, 1.546534], [2.980587, 4.041826, 0.0], [-0.069466, 7.885078, 0.0], [1.27373, 1.772054, 1.546534], [1.498665, 9.966135, 1.546534], [4.285158, 0.938966, 0.0], [-1.501737, 10.711446, 0.0], [0.04379, 4.955369, 1.546534], [2.90508, 7.159357, 1.546534]]}}], "superlattice": {"thicknesses_A": {"β-Al₀.₂₅Ga₁.₇₅O₃": 10.6, "β-Al₀.₂₅In₀.₂₅Ga₁.₅O₃": 10.8}, "atoms_held": [2, 5, 9, 12, 16, 19, 22, 25, 29, 32, 36, 39, 44, 47, 50, 53, 58, 61, 64, 67, 71, 74, 78, 81, 85, 88, 93, 96, 100, 103, 107, 110, 113, 116, 121, 124, 127, 130, 135, 138], "structure_before_relaxing_A": {"symbols": ["O", "O", "O", "O", "O", "O", "O", "O", "O", "O", "O", "O", "O", "O", "O", "O", "O", "O", "O", "O", "O", "O", "O", "O", "O", "O", "O", "O", "O", "O", "O", "O", "O", "O", "O", "O", "O", "O", "O", "O", "O", "O", "Al", "Al", "Al", "Al", "Ga", "Ga", "Ga", "Ga", "Ga", "Ga", "Ga", "Ga", "Ga", "Ga", "Ga", "Ga", "Ga", "Ga", "Ga", "Ga", "Ga", "Ga", "Ga", "Ga", "Ga", "Ga", "Ga", "Ga", "O", "O", "O", "O", "O", "O", "O", "O", "O", "O", "O", "O", "O", "O", "O", "O", "O", "O", "O", "O", "O", "O", "O", "O", "O", "O", "O", "O", "O", "O", "O", "O", "O", "O", "O", "O", "O", "O", "O", "O", "O", "O", "In", "In", "In", "Ga", "Ga", "Ga", "Ga", "Ga", "Ga", "Ga", "Ga", "Al", "Al", "Al", "Ga", "Ga", "Ga", "Ga", "Ga", "Ga", "Ga", "Ga", "Ga", "Ga", "Ga", "Ga", "Ga", "Ga"], "cell": [[5.785, 0.0, 0.0], [-2.9179, 11.843862, 0.0], [0.0, 0.0, 21.386928]], "positions": [[0.157082, 1.990999, 0.0], [0.157082, 1.990999, 3.017484], [0.157082, 1.990999, 6.034968], [0.157082, 1.990999, 9.052452], [2.77587, 2.116999, 3.017484], [2.77587, 2.116999, 6.034968], [2.77587, 2.116999, 9.052452], [0.026928, 5.853687, 0.0], [0.026928, 5.853687, 3.017484], [0.026928, 5.853687, 6.034968], [0.026928, 5.853687, 9.052452], [2.831387, 5.894978, 3.017484], [2.831387, 5.894978, 6.034968], [2.831387, 5.894978, 9.052452], [0.114387, 9.785463, 0.0], [0.114387, 9.785463, 3.017484], [0.114387, 9.785463, 6.034968], [0.114387, 9.785463, 9.052452], [2.722528, 9.902598, 3.017484], [2.722528, 9.902598, 6.034968], [2.722528, 9.902598, 9.052452], [4.29579, 0.057468, 1.508742], [4.29579, 0.057468, 4.526226], [4.29579, 0.057468, 7.54371], [1.608932, 3.893944, 1.508742], [1.608932, 3.893944, 4.526226], [1.608932, 3.893944, 7.54371], [1.608932, 3.893944, 10.561194], [4.114843, 3.992403, 1.508742], [4.114843, 3.992403, 4.526226], [4.114843, 3.992403, 7.54371], [-1.323788, 7.848258, 1.508742], [-1.323788, 7.848258, 4.526226], [-1.323788, 7.848258, 7.54371], [-1.323788, 7.848258, 10.561194], [1.297678, 7.954128, 1.508742], [1.297678, 7.954128, 4.526226], [1.297678, 7.954128, 7.54371], [-1.413045, 11.827394, 1.508742], [-1.413045, 11.827394, 4.526226], [-1.413045, 11.827394, 7.54371], [-1.413045, 11.827394, 10.561194], [2.962351, 4.040322, 0.0], [2.962351, 4.040322, 3.017484], [2.962351, 4.040322, 6.034968], [2.962351, 4.040322, 9.052452], [-0.109235, 7.778723, 3.017484], [-0.109235, 7.778723, 6.034968], [-0.109235, 7.778723, 9.052452], [1.374997, 1.91109, 1.508742], [1.374997, 1.91109, 4.526226], [1.374997, 1.91109, 7.54371], [1.513877, 9.958215, 1.508742], [1.513877, 9.958215, 4.526226], [1.513877, 9.958215, 7.54371], [1.513877, 9.958215, 10.561194], [4.33982, 1.100389, 0.0], [4.33982, 1.100389, 3.017484], [4.33982, 1.100389, 6.034968], [4.33982, 1.100389, 9.052452], [-1.459147, 10.781283, 3.017484], [-1.459147, 10.781283, 6.034968], [-1.459147, 10.781283, 9.052452], [-0.02691, 4.808947, 1.508742], [-0.02691, 4.808947, 4.526226], [-0.02691, 4.808947, 7.54371], [2.86665, 6.941329, 1.508742], [2.86665, 6.941329, 4.526226], [2.86665, 6.941329, 7.54371], [2.86665, 6.941329, 10.561194], [0.105849, 1.81998, 12.107727], [0.105849, 1.81998, 15.200794], [0.105849, 1.81998, 18.293861], [2.689978, 1.885743, 12.107727], [2.689978, 1.885743, 15.200794], [2.689978, 1.885743, 18.293861], [2.689978, 1.885743, -0.0], [0.091205, 5.96094, 12.107727], [0.091205, 5.96094, 15.200794], [0.091205, 5.96094, 18.293861], [2.87409, 6.164161, 12.107727], [2.87409, 6.164161, 15.200794], [2.87409, 6.164161, 18.293861], [2.87409, 6.164161, -0.0], [0.152513, 9.838419, 12.107727], [0.152513, 9.838419, 15.200794], [0.152513, 9.838419, 18.293861], [2.642311, 9.889131, 12.107727], [2.642311, 9.889131, 15.200794], [2.642311, 9.889131, 18.293861], [2.642311, 9.889131, -0.0], [1.364011, 11.786262, 10.561194], [1.364011, 11.786262, 13.654261], [1.364011, 11.786262, 16.747328], [1.364011, 11.786262, 19.840395], [1.48572, 3.80589, 13.654261], [1.48572, 3.80589, 16.747328], [1.48572, 3.80589, 19.840395], [4.348809, 3.938535, 10.561194], [4.348809, 3.938535, 13.654261], [4.348809, 3.938535, 16.747328], [4.348809, 3.938535, 19.840395], [-1.252983, 7.975357, 13.654261], [-1.252983, 7.975357, 16.747328], [-1.252983, 7.975357, 19.840395], [1.304293, 8.083851, 10.561194], [1.304293, 8.083851, 13.654261], [1.304293, 8.083851, 16.747328], [1.304293, 8.083851, 19.840395], [-1.468505, 11.703979, 13.654261], [-1.468505, 11.703979, 16.747328], [-1.468505, 11.703979, 19.840395], [2.980587, 4.041826, 12.107727], [2.980587, 4.041826, 15.200794], [2.980587, 4.041826, 18.293861], [-0.069466, 7.885078, 12.107727], [-0.069466, 7.885078, 15.200794], [-0.069466, 7.885078, 18.293861], [-0.069466, 7.885078, -0.0], [1.27373, 1.772054, 10.561194], [1.27373, 1.772054, 13.654261], [1.27373, 1.772054, 16.747328], [1.27373, 1.772054, 19.840395], [1.498665, 9.966135, 13.654261], [1.498665, 9.966135, 16.747328], [1.498665, 9.966135, 19.840395], [4.285158, 0.938966, 12.107727], [4.285158, 0.938966, 15.200794], [4.285158, 0.938966, 18.293861], [-1.501737, 10.711446, 12.107727], [-1.501737, 10.711446, 15.200794], [-1.501737, 10.711446, 18.293861], [-1.501737, 10.711446, -0.0], [0.04379, 4.955369, 10.561194], [0.04379, 4.955369, 13.654261], [0.04379, 4.955369, 16.747328], [0.04379, 4.955369, 19.840395], [2.90508, 7.159357, 13.654261], [2.90508, 7.159357, 16.747328], [2.90508, 7.159357, 19.840395]]}, "structure_after_relaxing_A": {"symbols": ["O", "O", "O", "O", "O", "O", "O", "O", "O", "O", "O", "O", "O", "O", "O", "O", "O", "O", "O", "O", "O", "O", "O", "O", "O", "O", "O", "O", "O", "O", "O", "O", "O", "O", "O", "O", "O", "O", "O", "O", "O", "O", "Al", "Al", "Al", "Al", "Ga", "Ga", "Ga", "Ga", "Ga", "Ga", "Ga", "Ga", "Ga", "Ga", "Ga", "Ga", "Ga", "Ga", "Ga", "Ga", "Ga", "Ga", "Ga", "Ga", "Ga", "Ga", "Ga", "Ga", "O", "O", "O", "O", "O", "O", "O", "O", "O", "O", "O", "O", "O", "O", "O", "O", "O", "O", "O", "O", "O", "O", "O", "O", "O", "O", "O", "O", "O", "O", "O", "O", "O", "O", "O", "O", "O", "O", "O", "O", "O", "O", "In", "In", "In", "Ga", "Ga", "Ga", "Ga", "Ga", "Ga", "Ga", "Ga", "Al", "Al", "Al", "Ga", "Ga", "Ga", "Ga", "Ga", "Ga", "Ga", "Ga", "Ga", "Ga", "Ga", "Ga", "Ga", "Ga"], "cell": [[5.785, 0.0, 0.0], [-2.9179, 11.843862, 0.0], [0.0, 0.0, 21.386928]], "positions": [[0.151421, 1.899745, -0.025366], [0.163409, 1.971367, 3.001852], [0.157082, 1.990999, 6.034968], [0.161783, 1.915891, 9.054003], [2.77602, 2.112046, 3.00557], [2.77587, 2.116999, 6.034968], [2.767936, 2.088988, 9.044682], [0.055723, 5.915363, 0.006719], [0.027492, 5.862413, 3.01641], [0.026928, 5.853687, 6.034968], [0.053367, 5.912143, 9.026979], [2.825415, 5.902801, 3.005965], [2.831387, 5.894978, 6.034968], [2.839126, 5.92043, 9.07991], [0.128053, 9.802499, -0.073183], [0.115132, 9.7829, 3.009321], [0.114387, 9.785463, 6.034968], [0.119801, 9.795161, 9.051712], [2.71821, 9.906038, 3.002098], [2.722528, 9.902598, 6.034968], [2.717034, 9.878232, 9.07453], [4.286741, 0.041135, 1.492819], [4.29579, 0.057468, 4.526226], [4.295653, 0.050465, 7.540624], [1.6004, 3.889391, 1.497412], [1.608932, 3.893944, 4.526226], [1.606906, 3.894205, 7.537962], [1.559054, 3.851031, 10.435467], [4.11199, 4.016394, 1.529625], [4.114843, 3.992403, 4.526226], [4.117663, 4.002853, 7.512989], [-1.327897, 7.870661, 1.491338], [-1.323788, 7.848258, 4.526226], [-1.329666, 7.860652, 7.540755], [-1.294695, 7.911738, 10.578025], [1.303103, 7.972478, 1.489655], [1.297678, 7.954128, 4.526226], [1.300453, 7.962375, 7.538146], [-1.420244, 11.78891, 1.477913], [-1.413045, 11.827394, 4.526226], [-1.414155, 11.808034, 7.551909], [-1.445046, 11.757519, 10.599872], [2.955189, 4.031778, 0.046608], [2.960554, 4.039732, 3.025655], [2.962351, 4.040322, 6.034968], [2.955169, 4.031536, 8.986907], [-0.111575, 7.79094, 3.011634], [-0.109235, 7.778723, 6.034968], [-0.1052, 7.822047, 9.044168], [1.370402, 1.878396, 1.481895], [1.374997, 1.91109, 4.526226], [1.373132, 1.887611, 7.549781], [1.52763, 9.959634, 1.469958], [1.513877, 9.958215, 4.526226], [1.516964, 9.961325, 7.54851], [1.523539, 9.960854, 10.608893], [4.31606, 1.046905, -0.0466], [4.339321, 1.087378, 3.002897], [4.33982, 1.100389, 6.034968], [4.324253, 1.076155, 9.06388], [-1.458173, 10.778043, 3.010601], [-1.459147, 10.781283, 6.034968], [-1.46765, 10.761256, 9.063246], [-0.027022, 4.83074, 1.498323], [-0.02691, 4.808947, 4.526226], [-0.026238, 4.821885, 7.546016], [2.868248, 6.944793, 1.488917], [2.86665, 6.941329, 4.526226], [2.865376, 6.94525, 7.546001], [2.885583, 7.036995, 10.554328], [0.117616, 1.895778, 12.109773], [0.105849, 1.81998, 15.200794], [0.105047, 1.874704, 18.301825], [2.704484, 1.91241, 12.115023], [2.689978, 1.885743, 15.200794], [2.703207, 1.904617, 18.2893], [2.769713, 2.084866, -0.015516], [0.043173, 5.888309, 12.081665], [0.091205, 5.96094, 15.200794], [0.048627, 5.898793, 18.330856], [2.847563, 6.134368, 12.145375], [2.87409, 6.164161, 15.200794], [2.846074, 6.13561, 18.264893], [2.83255, 5.926416, -0.051024], [0.136926, 9.813307, 12.156908], [0.152513, 9.838419, 15.200794], [0.14403, 9.821709, 18.309099], [2.678547, 9.888589, 12.189855], [2.642311, 9.889131, 15.200794], [2.63877, 9.91233, 18.283369], [2.680476, 9.900939, -0.103644], [1.369614, 11.867397, 10.57165], [1.367, 11.792631, 13.652758], [1.364011, 11.786262, 16.747328], [1.362284, 11.811757, 19.842345], [1.503002, 3.81161, 13.637975], [1.48572, 3.80589, 16.747328], [1.553066, 3.847162, 19.970277], [4.226587, 3.96554, 10.35171], [4.342675, 3.920097, 13.63491], [4.348809, 3.938535, 16.747328], [4.217602, 3.975751, 20.054493], [-1.249256, 7.950051, 13.657133], [-1.252983, 7.975357, 16.747328], [-1.290249, 7.899107, 19.83586], [1.291247, 7.992406, 10.580367], [1.296026, 8.069918, 13.659714], [1.304293, 8.083851, 16.747328], [1.307091, 8.041182, 19.829913], [-1.460923, 11.734242, 13.67085], [-1.468505, 11.703979, 16.747328], [-1.440681, 11.766097, 19.817354], [3.007406, 4.048789, 12.048737], [2.980587, 4.041826, 15.200794], [3.004727, 4.041592, 18.345407], [-0.08627, 7.833346, 12.104421], [-0.069466, 7.885078, 15.200794], [-0.081514, 7.843749, 18.310576], [-0.100934, 7.827076, -0.016833], [1.3299, 1.838729, 10.584354], [1.285391, 1.80358, 13.66605], [1.27373, 1.772054, 16.747328], [1.320585, 1.839107, 19.830986], [1.489315, 9.959379, 13.674413], [1.498665, 9.966135, 16.747328], [1.489094, 9.956389, 19.808713], [4.312587, 0.980996, 12.133862], [4.285158, 0.938966, 15.200794], [4.302198, 0.947614, 18.289341], [-1.481742, 10.736659, 12.134487], [-1.501737, 10.711446, 15.200794], [-1.497948, 10.720141, 18.298851], [-1.481806, 10.749549, -0.043546], [0.010697, 4.872047, 10.528115], [0.043479, 4.936877, 13.658959], [0.04379, 4.955369, 16.747328], [0.006528, 4.877221, 19.887992], [2.900078, 7.157759, 13.662285], [2.90508, 7.159357, 16.747328], [2.877024, 7.045436, 19.858284]]}}, "run_times": ["r²SCAN relaxation of a strained layer in the DFT code, 2 runs (20 atoms): 49 to 72 s each on 16 vCPUs (AMD EPYC, Intel Xeon).", "r²SCAN bands and permittivity of a strained layer in the DFT code, 2 runs (20 atoms): 200 to 204 s each on 16 vCPUs (AMD EPYC, Intel Xeon).", "r²SCAN, HSE06, dielectric-dependent hybrid and spin–orbit levels of a strained layer in the DFT code, 2 runs (20 atoms): 73 to 144 s each on 16 vCPUs (AMD EPYC).", "r²SCAN relaxation of the superlattice (140 atoms): 331 s on 16 vCPUs (AMD EPYC)."]}